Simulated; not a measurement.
{"series": "CH2C(CH)O* → CH2CO* + CH*, on the clean faces of conductors", "what_changes": "the face", "about": "These values are gathered from the members' own records, and the series may have further members that aren't given here. A pair of members is compared in the methods that have both. The methods disagree on it if two put it in opposite orders, each by more than any stated margin, and it's otherwise too close to tell if one is within that margin. Signs are counted likewise. A percentage is null where the mean size is within the margin. Agreement between methods doesn't show that they're right.", "quantities": [{"quantity": "the reaction's energy, in eV", "methods_and_checks": ["Plane-wave PAW DFT. rev-vdW-DF2 made the structures and vibrations, from starts that learned potentials proposed, and r²SCAN+rVV10, optB88-vdW and RPBE are single points on those structures. optB88-vdW is close kin to rev-vdW-DF2, so their agreement shows little, and RPBE has no dispersion, so it binds large fragments too weakly. A star marks what is adsorbed. Each fragment is alone in its cell on a clean face, where a film that grows is crowded and rough. Energies are electronic, with no zero-point energy unless they say so. Against 9 binding energies of H, O and small molecules on Ru, Rh and Ir, derived from measurements, the mean absolute error was 0.33 eV (29% of the mean size) in rev-vdW-DF2, 0.49 (43%) in r²SCAN+rVV10, 0.33 (29%) in optB88-vdW and 0.29 (25%) in RPBE. In rev-vdW-DF2, all of them were too strong. RPBE's error is mostly that of NH₃ and two alkanes, which it binds too weakly or not at all. In rev-vdW-DF2, 7 differences between them of over 0.2 eV (0.61 on average) were 25% off, and 100% had the right sign. So rev-vdW-DF2 missed our pass mark (0.2 eV and 25%, with differences under 50% off and 85% right in sign). Trends between faces are barely tested. No measured case had a halogen, a precursor or a large ligand, or was on Mo or a compound."], "members": [{"member": "Ir(111)", "rev-vdW-DF2": -0.79, "r²SCAN+rVV10": -0.99, "optB88-vdW": -0.68, "RPBE": -0.53}, {"member": "Ni(111)", "rev-vdW-DF2": -0.19, "r²SCAN+rVV10": 0.01, "optB88-vdW": -0.16, "RPBE": -0.27}], "agreement": {"margin": 0.05, "all methods but RPBE": {"on_each_member's_sign": {"agree": 1, "disagree": 0, "too_close_to_tell": 1}, "on_each_pair's_order": {"agree": 1, "disagree": 0}}, "all methods": {"on_each_member's_sign": {"agree": 1, "disagree": 0, "too_close_to_tell": 1}, "on_each_pair's_order": {"agree": 1, "disagree": 0}}, "r²SCAN+rVV10 against rev-vdW-DF2": {"on_each_member's_sign": {"agree": 1, "disagree": 0, "too_close_to_tell": 1}, "on_each_pair's_order": {"agree": 1, "disagree": 0}, "mean_difference": 0.0, "mean_absolute_difference_as_percent_of_the_mean_size": 40.8, "mean_absolute_difference_in_changes_between_members_as_percent_of_their_mean_size": 66.7}, "optB88-vdW against rev-vdW-DF2": {"on_each_member's_sign": {"agree": 2, "disagree": 0}, "on_each_pair's_order": {"agree": 1, "disagree": 0}, "mean_difference": 0.07, "mean_absolute_difference_as_percent_of_the_mean_size": 14.3, "mean_absolute_difference_in_changes_between_members_as_percent_of_their_mean_size": 13.3}, "RPBE against rev-vdW-DF2": {"on_each_member's_sign": {"agree": 2, "disagree": 0}, "on_each_pair's_order": {"agree": 1, "disagree": 0}, "mean_difference": 0.09, "mean_absolute_difference_as_percent_of_the_mean_size": 34.7, "mean_absolute_difference_in_changes_between_members_as_percent_of_their_mean_size": 56.7}}}, {"quantity": "the barrier, as the rise from the reactants to the highest of them, the top and the products, in eV", "methods_and_checks": ["Plane-wave PAW DFT. rev-vdW-DF2 made the structures and vibrations, from starts that learned potentials proposed, and r²SCAN+rVV10, optB88-vdW and RPBE are single points on those structures. optB88-vdW is close kin to rev-vdW-DF2, so their agreement shows little, and RPBE has no dispersion, so it binds large fragments too weakly. A star marks what is adsorbed. Each fragment is alone in its cell on a clean face, where a film that grows is crowded and rough. Energies are electronic, with no zero-point energy unless they say so. Against 15 barriers of small molecules on Ru, Rh, Ir and NiAl, derived from measurements (three are those of functionals that match molecular beams, one of them RPBE), the mean absolute error was 0.41 eV (46% of the mean size) in rev-vdW-DF2, 0.50 (55%) in r²SCAN+rVV10, 0.35 (39%) in optB88-vdW and 0.16 (18%) in RPBE. On average rev-vdW-DF2 put the 7 from the gas 0.56 eV (77%) too low, the 5 splittings on the surface 0.29 eV (31%) too low and the 3 recombinations 0.28 eV (22%) too high. In rev-vdW-DF2, 29 differences between them of over 0.2 eV (0.87 on average) were 58% off, and 86% had the right sign. So rev-vdW-DF2 missed our pass mark (0.2 eV and 25%, with differences under 50% off and 85% right in sign). RPBE met it. Trends between faces are barely tested. No measured case had a halogen, a precursor or a large ligand, or was on Mo or a silicide."], "members": [{"member": "Ir(111)", "rev-vdW-DF2": 0.41, "r²SCAN+rVV10": 0.41, "optB88-vdW": 0.47, "RPBE": 0.5}, {"member": "Ni(111)", "rev-vdW-DF2": 0.53, "r²SCAN+rVV10": 0.6, "optB88-vdW": 0.54, "RPBE": 0.49}], "agreement": {"margin": 0.05, "all methods but RPBE": {"on_each_member's_sign": {"agree": 2, "disagree": 0}, "on_each_pair's_order": {"agree": 1, "disagree": 0}}, "all methods": {"on_each_member's_sign": {"agree": 2, "disagree": 0}, "on_each_pair's_order": {"agree": 0, "disagree": 0, "too_close_to_tell": 1}}, "r²SCAN+rVV10 against rev-vdW-DF2": {"on_each_member's_sign": {"agree": 2, "disagree": 0}, "on_each_pair's_order": {"agree": 1, "disagree": 0}, "mean_difference": 0.035, "mean_absolute_difference_as_percent_of_the_mean_size": 7.4, "mean_absolute_difference_in_changes_between_members_as_percent_of_their_mean_size": 58.3}, "optB88-vdW against rev-vdW-DF2": {"on_each_member's_sign": {"agree": 2, "disagree": 0}, "on_each_pair's_order": {"agree": 1, "disagree": 0}, "mean_difference": 0.035, "mean_absolute_difference_as_percent_of_the_mean_size": 7.4, "mean_absolute_difference_in_changes_between_members_as_percent_of_their_mean_size": 41.7}, "RPBE against rev-vdW-DF2": {"on_each_member's_sign": {"agree": 2, "disagree": 0}, "on_each_pair's_order": {"agree": 0, "disagree": 0, "too_close_to_tell": 1}, "mean_difference": 0.025, "mean_absolute_difference_as_percent_of_the_mean_size": 13.8, "mean_absolute_difference_in_changes_between_members_as_percent_of_their_mean_size": 108.3}}}]}